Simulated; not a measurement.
{"formula": "Ba3RuO7", "space_group": "P4/mbm", "property": "optical response and colour of a metal", "method": {"name": "r²SCAN", "program": "dft", "known_error": "In our tests on 21 metals, its reflectance near 633 nm missed the measured one by 4 percentage points in the median, but by 19 to 28 in copper, TiN and AuAl₂, and in an earlier test by 38 in VN."}, "notes": ["The spectrum is that of independent particles, without local fields or spin–orbit coupling. The free electrons' damping isn't calculated, but taken as 0.1 eV. The transitions between bands are smeared by 0.1 eV, and their lifetimes, which would smooth peaks and dips, are left out.", "A reflectance is a flat surface's at normal incidence, and the colour is that of its mirror reflection in daylight. They and ε are means over polarisations. The film is free-standing and has that mean ε, and the sunlight is AM1.5G. The sphere is far smaller than the wavelength, and a value for a range is a mean over photon energy. The dip is the lowest clear local minimum from 390 to 750 nm, and its place is only rough.", "Correlation, which makes the electrons of a narrow d band heavier, is left out, so the real plasma energies are probably lower."], "caution": "Some of these results are doubtful; see the notes after them.", "structure": {"cell": {"a": 7.775, "c": 5.684}, "sites": [["Ba", "2a", 0, 0, 0], ["Ba", "4h", 0.1816, 0.6816, 0.5], ["Ru", "2d", 0, 0.5, 0], ["O", "2b", 0, 0, 0.5], ["O", "4g", 0.1685, 0.6685, 0], ["O", "8k", 0.3821, 0.8821, 0.233]], "relaxed_in": "r²SCAN", "starting_structure": "a calculated one from the Alexandria database"}, "values": {"unscreened_plasma_energy_of_free_electrons_eV": null, "polarisation_of_plasmon_and_onset": "none, as they are those of the mean ε", "lowest_plasmon_eV": null, "interband_onset_eV": null, "reflectance_percent": {"450 nm": 39, "550 nm": 29, "633 nm": 30, "650 nm": 33}, "permittivity_at_633_nm": {"ε1": 2.2, "ε2": 5.9}, "dip_in_reflectance": {"wavelength_nm": 410, "reflectance_percent": 11}, "interband_ε2": {"0.5 eV": 12, "0.75 eV": 9.1, "1 eV": 7.5, "1.25 eV": 9.3, "1.5 eV": 12, "2 eV": 5.7, "3 eV": 1.8, "5 eV": 0.29}, "colour_CIELAB": {"L*": 61, "a*": -1, "b*": -8, "C*": 8}, "sunlight_absorbed_by_an_opaque_piece_percent": 66, "daylight_through_a_10_nm_film_percent": 53, "width_of_hyperbolic_range_eV": 0.0, "absorption_of_a_small_sphere_in_water_um2_per_um3": {"400 to 700 nm": 28, "700 to 1350 nm": 6.8}, "mean_interband_ε2_from_800_to_2500_nm": 9.6}, "ground_state": {"method": "r²SCAN", "program": "dft", "energy_above_hull_meV_per_atom": 136, "magnetic_order": "none"}, "notes_on_the_results": {"notes": ["In this method it is a semimetal, whose few free carriers depend on how the Fermi level is smeared. Their plasma energy comes out about 0.3 eV, which is too rough to count as a value, and the plasmon gets none either.", "Up to 8 eV, the mean ε₂ of the transitions between bands has 5 peaks, of which the lowest in energy and the most prominent are 12 at 0.6 eV, 12 at 1.5 eV, 8.3 at 2.4 eV and 5.6 at 6.4 eV. It is already over 1 at 0.3 eV, the lowest energy that is looked at, so no onset is given. But it falls under 1 higher up. Counting only energies below 5 eV, it stays there longest from 3.91 eV, and that stretch ends at 5.74 eV.", "Between 0.5 and 5 eV, a small sphere of it in water absorbs with its most prominent peak at 2.84 eV, where its cross-section for each volume is 62 μm² per μm³ and ε is −1.6 + 3.2i for the polarisation that absorbs most. The sphere's plasmon needs ε₁ near −3.5 and a small ε₂.", "From 1.59 eV to 1.91 eV, ε₁ is negative for one polarisation and positive for another, and that is the widest of several such stretches. But to count as hyperbolic it has to be larger in size than ε₂ in both, and no such range is 0.05 eV wide. Within that stretch it comes nearest at 1.72 eV, where ε is −1.7 + 9.3i across c and 7.7 + 7.3i along c.", "The remaining notes are on the crystal's structure and ground state.", "The ground state's bands, in r²SCAN, touch or overlap only slightly, and that functional can close a real gap."]}, "run_times": {"this_property": ["r²SCAN single point with independent-particle optics (22 atoms, 160 k-points, 144 empty bands): 74 min on 4 vCPUs (AMD EPYC)."]}}